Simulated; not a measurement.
{"formula": "Y2FeCoAl4", "space_group": "Amm2", "property": "plasma frequency and Fermi velocity", "method": {"name": "r²SCAN", "program": "The DFT code and BoltzTraP2 26.3.1", "known_error": "In our tests on 28 metals, its plasma frequencies missed the measured ones by 13% in the median and were mostly too high, most of all in the magnets Fe and FeSn, at 1.7 and 2.6 times the measured."}, "notes": ["BoltzTraP2 interpolated the bands from 947 irreducible k-points. The sums over the Fermi surface are at 300 K, without spin–orbit coupling. The plasma frequency is Drude's, unscreened. All electrons are taken to have one mean free path λ, which isn't calculated. Correlations that make electrons heavier are left out.", "These are the figures of the magnetic order that is given, and can change much with that order.", "The remaining notes are on the crystal's structure and ground state.", "r²SCAN puts the magnetic metals Cr, Fe and Co too low in energy beside many of their compounds, so one that has been made can seem unstable, most of all where that element is among its competing phases.", "r²SCAN can give a metal moments that are too large, or that the real one lacks, and can choose the wrong order."], "caution": "The crystal's structure or ground state is in some doubt; see the notes after the results.", "structure": {"cell": {"a": 6.998, "b": 4.018, "c": 10.277}, "sites": [["Y", "2a", 0, 0, 0], ["Y", "2b", 0.5, 0, 0.1238], ["Fe", "2a", 0, 0, 0.2767], ["Co", "2b", 0.5, 0, 0.8497], ["Al", "4c", 0.2005, 0, 0.7235], ["Al", "4c", 0.3114, 0, 0.4047]], "relaxed_in": "r²SCAN", "starting_structure": "a calculated one from the Open Quantum Materials Database"}, "values": {"plasma_frequency_eV": 2.72, "rms_fermi_velocity_1e5_m_per_s": 2.72, "resistivity_times_mean_free_path_1e-16_ohm_m2": 19.2, "lowest_plasma_frequency_eV": 1.9, "highest_plasma_frequency_eV": 3.38, "resistivity_times_mean_free_path_along_best_axis_1e-16_ohm_m2": 12.4, "resistivity_times_mean_free_path_along_worst_axis_1e-16_ohm_m2": 37.9}, "ground_state": {"method": "r²SCAN", "program": "dft", "energy_above_hull_meV_per_atom": 86, "magnetic_order": "antiferromagnetic"}, "notes_on_the_results": {"notes": ["The plasma frequency is 3.38 eV along b, 2.66 along c and 1.90 along a, with a root mean square of 2.72. On their own k-mesh, these sums have 0.69 states per eV and atom at the Fermi level.", "The resistivity times λ is 12.4 × 10⁻¹⁶ Ω m² along b, 20.4 along c and 37.9 along a, with a harmonic mean of 19.2.", "The remaining notes are on the crystal's structure and ground state.", "Against the structure on which the magnetic orders were first compared, the lowest one's relaxation strains the crystal by up to 1.2% and shifts atoms by up to 0.05 Å."]}, "run_times": {"this_property": ["r²SCAN single point with band energies, 8 runs (16 atoms, 300 k-points, spin-polarised): from 40 s (bands at 60 k-points) to 2.0 min (bands at 320 k-points) on 16 vCPUs (AMD EPYC), summing to 11 min.", "BoltzTraP2, band interpolation and Boltzmann transport, 4 runs (16 atoms, 20 bands): from 4 s (60 irreducible k-points) to 10 s (947 irreducible k-points) on 4 vCPUs, summing to 23 s.", "Together these used 3.0 vCPU-hours."]}}